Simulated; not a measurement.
{"formula": "MgRhPtIn", "space_group": "F-43m", "property": "relaxed structure and formation energy", "method": {"name": "r²SCAN", "program": "our DFT code", "known_error": "On alloys and other crystals with few anions or none in our tests, it missed measured formation enthalpies by 0.05 eV per atom and volumes by 1.5% on average. Its competing phases and elements may have used any of our builds. Put on one zero, their energies agreed within 0.13 meV per atom in nine of ten, but about one magnetic run in fifty ended in another state."}, "notes": ["A learned potential took the relaxation's first steps, and DFT finished it. No distortion of lower symmetry was looked for, except any that an order of spins or orbitals brings, so the crystal may be unstable against one.", "The values with spin–orbit coupling rest on a further run, with no atom moved. All the others leave it out. In our tests on six compounds, our DFT code and VASP differed by 0.01 eV per atom on average in the coupling's effect on the formation energy.", "The hull is built from a list of measured and predicted phases of these elements, in the same method. Most of those were relaxed by a learned potential and then loosely by DFT, which in a few left the potential's cell as it was.", "In our tests the cohesive energies of 22 transition metals missed by 0.4 eV per atom on average, and a compound carries its elements' errors in proportion.", "The states at the Fermi level are averaged over about 0.1 eV.", "The formation energy is relative to hcp Mg, fcc Rh, fcc Pt and tetragonal In.", "Our list of phases has no other structure of this formula, so none was compared."], "caution": "Some of these results are doubtful; see the notes after them.", "structure": {"cell": {"a": 6.354}, "sites": [["Mg", "4a", 0, 0, 0], ["Rh", "4c", 0.25, 0.25, 0.25], ["Pt", "4d", 0.75, 0.75, 0.75], ["In", "4b", 0.5, 0.5, 0.5]], "relaxed_in": "r²SCAN", "before_relaxation": {"source": "a calculated one from the Alexandria database", "space_group": "F-43m", "cell": {"a": 6.414}, "sites": [["Mg", "4a", 0, 0, 0], ["Rh", "4c", 0.25, 0.25, 0.25], ["Pt", "4d", 0.75, 0.75, 0.75], ["In", "4b", 0.5, 0.5, 0.5]]}}, "values": {"formation_energy_eV_per_atom": -0.675, "energy_above_hull_meV_per_atom": 38, "cohesive_energy_eV_per_atom": 4.48, "band_gap_eV": 0.0, "states_at_fermi_level_per_eV_per_atom": 0.62, "unenhanced_sommerfeld_coefficient_mJ_per_K2_per_mol_of_atoms": 1.46, "density_g_per_cm3": 11.32, "volume_Å3_per_atom": 16.03, "magnetic_order": "none", "formation_energy_with_spin_orbit_eV_per_atom": -0.656, "band_gap_with_spin_orbit_eV": 0.0, "states_at_fermi_level_with_spin_orbit_per_eV_per_atom": 0.61, "dimensions_of_bonding": 3, "is_polar": false, "nearest_neighbours_Å": {"Mg–Pt": 2.75, "Rh–In": 2.75}, "neighbours": {"Mg": "4 Pt at 2.75 Å, 4 Rh at 2.75 Å and 6 In at 3.18 Å", "Rh": "4 In at 2.75 Å, 4 Mg at 2.75 Å and 6 Pt at 3.18 Å", "Pt": "4 Mg at 2.75 Å, 4 In at 2.75 Å and 6 Rh at 3.18 Å", "In": "4 Rh at 2.75 Å, 4 Pt at 2.75 Å and 6 Mg at 3.18 Å"}, "lowest_mixture_of_other_formulas": [{"formula": "RhIn", "space_group": "Pm-3m", "share_of_atoms": 0.5, "formation_energy_eV_per_atom": -0.515, "structure_is_from": "the Materials Project"}, {"formula": "MgPt", "space_group": "P4/mmm", "share_of_atoms": 0.5, "formation_energy_eV_per_atom": -0.912, "structure_is_by_analogy": true}], "energy_above_that_mixture_meV_per_atom": 38}, "notes_on_the_results": {"notes": ["In a separate calculation of its elastic constants at 0 K, a strain lowered the structure's energy, so it came out mechanically unstable. These values are for it undistorted.", "No lower state came from starting with parallel or opposed spins. The first, coarse run had moments, which died in the relaxation."]}, "run_times": {"relaxation_and_ground_state": ["The learned potential PET-MAD, first guess at the structure, which DFT may not use (4 atoms): 13 s on 4 vCPUs (AMD EPYC).", "Our DFT code, r²SCAN single point, 7 runs: from 4 s (4 atoms, 8×8×8 k-mesh, light settings) to 20 s (8 atoms, 256 k-points, spin-polarised, light settings) on 4 vCPUs (AMD EPYC), summing to 62 s.", "Our DFT code, r²SCAN relaxation, 3 runs (4 atoms, 4 steps): from 15 s (15×15×15 k-mesh) to 20 s (9×9×9 k-mesh, spin-polarised) on 4 vCPUs (AMD EPYC), summing to 54 s.", "Our DFT code, r²SCAN single point with band energies (4 atoms, 9×9×9 k-mesh, bands at 132 k-points): 8 s on 4 vCPUs (AMD EPYC).", "Our DFT code, r²SCAN single point with density of states (4 atoms, 13×13×13 k-mesh): 12 s on 4 vCPUs (AMD EPYC).", "Our DFT code, r²SCAN+SOC single point with density of states (4 atoms, 13×13×13 k-mesh): 13 s on 16 vCPUs (AMD EPYC).", "Together these used 13 vCPU-minutes."]}}